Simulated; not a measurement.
{"molecule": "Si2H5Cl", "what": "The cross section and rate for the ionisation of chlorodisilane by electrons, with its polarisability, in the gas", "formula": "H5ClSi2", "smiles": "[SiH3][SiH2]Cl", "about": "Each species is calculated as one molecule in vacuum, in its lowest form found. Molecules are chosen to fill series, and some have never been made.", "series": ["The ions of disilanes, in the gas"], "method": {"structure": "The lowest form found of the neutral, a singlet, from starts that the learned potential OrbMol-v2 proposed. It was relaxed in ωB97X-D3(BJ), in PySCF.", "cross_section": "The binary-encounter-Bethe (BEB) model of Kim and Rudd (Phys. Rev. A 50, 3954), a formula with no fitted constant, on the binding and kinetic energies of Hartree–Fock orbitals from PySCF 2.15.1. Those are in def2-TZVP. The level with the largest share (96%) of the orbital that ωB97X-D3(BJ)'s ion lacks is moved to ωB97M-V's vertical ionisation energy, as is any that lies above that, and the others keep Hartree–Fock's energies, which are often too deep. The rates depend strongly on those levels, so they're rougher than the peak. It's the total over all the ions that a collision gives, but leaves out excitation followed by autoionisation. Orbitals of like energies are listed together. Atoms beyond Ne have that basis uncontracted, and SBKJC core potentials, after Huo and Kim (Chem. Phys. Lett. 319, 576). Ionisation from those cores is left out.", "on_G₀W₀'s_levels": "The same sum, on ωB97X-D3(BJ)'s orbitals in that basis, with their binding energies from PySCF's G₀W₀ (density-fitted, by analytic continuation), and with no level moved. Each estimates a band of the photoelectron spectrum, without spin–orbit coupling, though beyond about 20 eV a real band often breaks up into satellites. Levels that DFT puts deeper than 40 eV only keep DFT's energies, and are marked so. A level's make-up is Löwdin's, in the free atoms' orbitals.", "dipole_and_polarisability": "ωB97M-V without its VV10 term, in PySCF, with all electrons in x2c-TZVPPall and diffuse functions. The polarisability is the electronic part alone, from the dipole in small static fields."}, "checks_against_measurements": ["On 13 measured peak cross sections of main-group molecules (etchants, CO2 and halides of Si, Ga, Ge and Sn), BEB on Hartree–Fock's levels is off by a mean of 1.54 Å² (20.6%), and it misses the limits that were set beforehand (20% in values, 50% in their differences, and 85% of those with the right sign). Its mean signed error is -9.8%, and its largest is 3.71 Å². Its differences between related molecules are 38% off, and 10 of the 11 that are clearly not zero have the right sign. On those 13, BEB on G₀W₀'s levels is off by 22.7%, and misses the limits too. On 7 more (alcohols, oxides of nitrogen and C2H2), which are too few to judge, the two are off by 12.5% and 20.6%, or 16.1% and 19.5% with a rough value for SiMe4.", "The rates, and the cross sections away from the peak, aren't checked.", "On 240 measured photoelectron bands up to 20 eV, of 50 small closed-shell molecules with no metal (matched in order), G₀W₀ is off by a mean of 0.24 eV (1.6%) and at most 1.0 eV, which passes the limit of 3% that was set beforehand. On 58 measured first bands of closed shells, many with heavy atoms, G₀W₀ is off by a mean of 0.15 eV (1.3%) and at most 0.5 eV, which passes the limit of 3% that was set beforehand. Radicals' aren't checked.", "On 16 measured polarisabilities (of hydrides, halides, three metallocenes and OsO4), ωB97M-V is off by a mean of 0.31 Å³ (3.6%), which passes the limit of 6% that was set beforehand, as do its trends. Its mean signed error is -2.2%, and its largest is 0.93 Å³. Its differences between related molecules are 11% off, and 23 of the 23 that are clearly not zero have the right sign."], "vertical_ionisation_energy_eV": {"ωB97M-V": 10.38, "PBE0-D3(BJ)": 10.2, "r²SCAN-D4": 10.09, "B2GP-PLYP-D3(BJ)": 10.35, "CCSD(T)": 10.5}, "Hartree–Fock_orbitals_[binding_eV,kinetic_eV,electrons]": [[11.0, 17.5, 2, "moved to the ionisation energy"], [12.2, 21.7, 2], [13.4, 15.3, 2], [13.4, 17.8, 4], [14.5, 15.0, 2], [14.5, 19.5, 2], [18.6, 11.6, 2], [20.7, 8.4, 2], [29.8, 13.9, 2]], "BEB_cross_section_Å²": {"12 eV": 0.269, "15 eV": 1.51, "20 eV": 4.44, "30 eV": 8.36, "50 eV": 11.0, "70 eV": 11.2, "100 eV": 10.5, "200 eV": 7.86, "500 eV": 4.39, "1000 eV": 2.6}, "its_peak": {"eV": 64, "Å²": 11.2}, "BEB_rate_coefficient_for_Maxwellian_electrons_m³_per_s": {"kT = 2 eV": {"value": 2.2e-16, "with_the_methods'_highest_and_lowest_ionisation_energies": [2.1e-16, 2.5e-16]}, "kT = 3 eV": {"value": 2.1e-15, "with_the_methods'_highest_and_lowest_ionisation_energies": [2.1e-15, 2.2e-15]}, "kT = 5 eV": {"value": 1.5e-14, "with_the_methods'_highest_and_lowest_ionisation_energies": [1.5e-14, 1.6e-14]}, "kT = 10 eV": {"value": 8.2e-14, "with_the_methods'_highest_and_lowest_ionisation_energies": [8.1e-14, 8.3e-14]}}, "on_G₀W₀'s_levels": {"G₀W₀_levels_[binding_eV,kinetic_eV,electrons,make-up]": [[10.7, 18.2, 2, "44% Si 3p, 32% Cl 3p"], [11.7, 21.9, 2, "68% Cl 3p, 25% H 1s"], [12.6, 17.5, 2, "38% Cl 3p, 30% Si 3p"], [12.8, 15.5, 2, "54% H 1s, 35% Si 3p"], [12.9, 17.6, 2, "37% Cl 3p, 30% H 1s"], [13.8, 14.7, 2, "39% Si 3p, 37% H 1s"], [13.8, 19.2, 2, "54% Cl 3p, 22% Si 3p"], [17.3, 11.6, 2, "38% H 1s, 36% Si 3s"], [18.9, 8.4, 2, "56% Si 3s, 29% H 1s"], [25.3, 13.8, 2, "82% Cl 3s"]], "BEB_cross_section_Å²": {"12 eV": 0.237, "15 eV": 1.86, "20 eV": 5.08, "30 eV": 9.29, "50 eV": 12.0, "70 eV": 12.1, "100 eV": 11.3, "200 eV": 8.36, "500 eV": 4.65, "1000 eV": 2.75}, "its_peak": {"eV": 62, "Å²": 12.2}, "BEB_rate_coefficient_for_Maxwellian_electrons_m³_per_s": {"kT = 2 eV": 2.5e-16, "kT = 3 eV": 2.4e-15, "kT = 5 eV": 1.7e-14, "kT = 10 eV": 9.1e-14}, "agreement": "Its first level, at 10.65 eV, is 3% above ωB97M-V's vertical ionisation energy. Its peak is 8% above that on Hartree–Fock's levels, and its rate at kT = 3 eV is 14% above theirs."}, "in_ωB97M-V": {"dipole_moment_D": 1.39, "mean_polarisability_Å³": 10.8}, "atoms_in_ωB97X-D3(BJ)_Å": "Si 0.000 0.000 0.000; Si 2.250 -0.423 0.417; Cl 3.349 1.059 -0.508; H -0.842 -1.041 0.643; H -0.238 -0.011 -1.464; H -0.358 1.330 0.550; H 2.566 -0.388 1.863; H 2.687 -1.724 -0.140", "run_times": ["ωB97X-D3(BJ) relaxations of a neutral species, with its vibrations, and its single points in four functionals and with spin–orbit coupling, and its ions at that structure, its Hartree–Fock orbitals and its dipole in small fields, in PySCF (8 atoms): 230 s on 4 vCPUs (AMD EPYC).", "ωB97X-D3(BJ) single points of a neutral and its cation, with the neutral's Hartree–Fock orbitals and G0W0 levels, in PySCF (8 atoms): 31 s on 4 vCPUs (AMD EPYC)."]}